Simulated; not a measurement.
{"formula": "Li4TiO4", "space_group": "Cmcm", "property": "relaxed structure and formation energy", "method": {"name": "r²SCAN", "program": "dft", "known_error": "On oxides and halides in our tests, it missed measured formation enthalpies by 0.07 eV per atom and volumes by 1% on average. Its competing phases and elements may have used any of our builds. Put on one zero, their energies agreed within 0.13 meV per atom in nine of ten, but about one magnetic run in fifty ended in another state."}, "notes": ["A learned potential took the relaxation's first steps, and DFT finished it. No distortion of lower symmetry was looked for, except any that an order of spins or orbitals brings, so the crystal may be unstable against one.", "The hull is built from a list of measured and predicted phases of these elements, in the same method. Most of those were relaxed by a learned potential and then loosely by DFT, which in a few left the potential's cell as it was.", "In our tests the cohesive energies of 22 transition metals missed by 0.4 eV per atom on average, and a compound carries its elements' errors in proportion.", "A label such as Li1 counts that element's sites, in the structure's order.", "The formation energy is relative to bcc Li, ω-Ti (lower in r²SCAN than its usual form) and O₂ molecules.", "In a wide-gap oxide of Ti, V, Nb, Ta, Mo or W, the gap in r²SCAN is typically 0 to 15% below the measured edge of absorption, by our tests."], "values": {"formation_energy_eV_per_atom": -2.585, "energy_above_hull_meV_per_atom": 0, "cohesive_energy_eV_per_atom": 5.07, "band_gap_eV": 5.2, "gap_is_direct": true, "least_direct_gap_eV": 5.2, "density_g_per_cm3": 2.61, "volume_Å3_per_atom": 9.86, "magnetic_order": "none", "dimensions_of_bonding": 3, "is_polar": false, "nearest_neighbours_Å": {"Ti–O": 1.83, "Li–O": 1.91}, "neighbours": {"Li1": "4 O (2 at 1.91 and 2 at 1.95 Å) [LiO₄ tetrahedron, angles 100 to 118°]", "Li2": "4 O (3 at 1.98 and 1 at 2.14 Å) [LiO₄, with angles of 98, 102, 111 and 133°]", "Ti": "4 O at 1.83 Å [TiO₄ tetrahedron, angles 107 to 118°]", "O1": "1 Ti at 1.83 Å and 4 Li (2 at 1.95 and 2 at 1.98 Å)", "O2": "1 Ti at 1.83 Å and 4 Li (2 at 1.91, 1 at 1.98 and 1 at 2.14 Å)"}, "shortest_distances_of_other_pairs_Å": {"Li–Li": 2.3, "Li–Ti": 2.91, "Ti–Ti": 3.85}, "lowest_mixture_of_other_formulas": [{"formula": "Li6Ti2O7", "space_group": "C2/c", "share_of_atoms": 0.833, "formation_energy_eV_per_atom": -2.701, "structure_is_from": "the Materials Project"}, {"formula": "Li2O", "space_group": "Fm-3m", "share_of_atoms": 0.167, "formation_energy_eV_per_atom": -1.982, "structure_is_from": "the Materials Project"}], "energy_above_that_mixture_meV_per_atom": -5}, "structure": {"cell": {"a": 7.884, "b": 7.357, "c": 6.12}, "sites": [["Li", "8e", 0.1593, 0, 0], ["Li", "8g", 0.1456, 0.2682, 0.25], ["Ti", "4c", 0, 0.6589, 0.25], ["O", "8f", 0, 0.2031, 0.5016], ["O", "8g", 0.1982, 0.5308, 0.25]], "relaxed_in": "r²SCAN", "before_relaxation": {"source": "a calculated one from the Materials Project", "space_group": "Cmcm", "cell": {"a": 7.876, "b": 7.348, "c": 6.105}, "sites": [["Li", "8e", 0.1587, 0, 0], ["Li", "8g", 0.1465, 0.2683, 0.25], ["Ti", "4c", 0, 0.6586, 0.25], ["O", "8f", 0, 0.2028, 0.5004], ["O", "8g", 0.1991, 0.5302, 0.25]]}}, "notes_on_the_results": {"notes": ["Through its 4 O, each Li shares edges with 3 Li, and corners with 6 Li (Li–O–Li 90 to 157°) and 4 Ti. Through its 4 O, Ti shares corners with 16 Li.", "Learned potentials relaxed some other structures of this formula and put them higher, and DFT didn't calculate them, so one may still be lower. The nearest are in space groups P-1 and Pc, and are estimated to lie about 25 and 80 meV per atom higher.", "The relaxed crystal is itself among the listed phases, one from the Materials Project, and the Materials Project or the COD lists a sample in its space group.", "No moments survive from a start with parallel spins.", "The band gap is direct, at a point near k = (0.62, 0, 0). The valence bands are as high at Γ, to within 0.01 eV. Here k is in the reciprocal axes of the conventional cell."]}, "run_times": {"relaxation_and_ground_state": ["r²SCAN single point, 2 runs (18 atoms): 9 s (54 k-points, spin-polarised) and 13 s (200 k-points) on 4 vCPUs (AMD EPYC).", "r²SCAN relaxation (18 atoms, 54 k-points, 4 steps): 9 s on 4 vCPUs (AMD EPYC).", "r²SCAN single point with band energies (18 atoms, 54 k-points, bands at 64 k-points): 6 s on 16 vCPUs (AMD EPYC).", "r²SCAN single point with band energies (18 atoms, 54 k-points, bands at 29 k-points): 9 s on 4 vCPUs (AMD EPYC).", "Together these used 4.3 vCPU-minutes."]}}